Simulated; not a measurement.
{"fragment": "WO", "formula": "WO", "covered_by": "O*, 15 in the cell, or 12.1 a nm²", "face": "tetragonal WSi₂(112)", "about": "Part of a network of reactions for the thermal atomic layer deposition of WSi2 on itself. The slab was cut from the crystal at rev-vdW-DF2's lattice (a = 3.226, c = 7.858 Å), and is 8.4 Å thick, with its lowest 57% of atoms held and Si outermost. In rev-vdW-DF2 it had the lowest surface energy of 19 endings of 9 low-index faces that aren't polar, each in its smallest cell, at chemical potentials midway between those of the film's equilibria with its two neighbouring solids. In rev-vdW-DF2's tests of this slab with Cl, CO and an adatom, a finer k-mesh than the energies' moved an energy of adsorption by up to 0.005 eV (0.3%), a wider cell (where the site was the same) by 0.04 eV (2.4%), and more held layers by 0.09 eV (5.5%), where the percentages are of those energies' mean size. Its outer atoms shift off their symmetric places, in patterns that lie within 0.02 eV a cell of one another. The film is taken to be this form of the crystal, though it may grow in another, or be amorphous.", "method": "Plane-wave PAW DFT in our DFT code. rev-vdW-DF2 made the structures and vibrations, from starts that learned potentials proposed, and r²SCAN+rVV10, optB88-vdW and RPBE are single points on those structures. optB88-vdW is close kin to rev-vdW-DF2, so their agreement shows little. RPBE has no dispersion, so it binds large fragments too weakly, to the slab and to each other. A star marks what is adsorbed. Energies are electronic, with no zero-point energy unless they say so. PET-MAD ran with D3 dispersion. The slab is W24Si60, with its lowest 48 atoms held, in a cell of 1.24 nm² by 25 Å, with a dipole correction. Its k-mesh is 2×2 shifted for structures and 3×3 for energies, which are extrapolated from a Gaussian smearing of 0.2 eV. Each energy had a search for lower electronic states. rev-vdW-DF2's also tested for a magnet, and the other methods have spin only where it found one. In a bond or a structure the slab's atoms are marked (s) and the layer's (l), and z is from the slab's highest atom under the layer alone. Atoms count as bonded within 1.22 times the sum of their covalent radii plus 0.1 Å, and hollows of different stacking aren't told apart. Wavenumbers are with the slab held still, so by the reduced mass the stretch of a bond to one of its atoms is too low, by up to about half where that atom is much the lighter. The layer is held still too, so the stretch of a heavy atom's bond to one of its light atoms can be several times too low. The layer's copies are spectators, and whatever the equation names is added to them. Every structure has that same count, which stay whole on the slab but are arranged anew, and its energy is taken against the layer alone, as its own search arranged it, which needn't be the lowest way. What is added can squeeze the spectators into the rest of a small cell, which can cost more than on a wide face at this coverage. Only a metal atom that is added, bare or in a complex, may bond to spectators, and not if one of its ligands is their like. Any other bond to one counts as another species, and so as another step. Whether such a layer would form, or last at a process's temperature, isn't tested here.", "the_layer_alone_in_rev-vdW-DF2": {"copies_by_their_bonds": {"O to 2 Si": 9, "O to 2 Si and 1 W": 6}, "copies_under_a_slab_atom": 3, "it_rebuilds_the_face": "It moves atoms of the slab by up to about 1.4 Å."}, "known_errors": ["Against 9 binding energies of H, O and small molecules on Ru, Rh and Ir, derived from measurements, the mean absolute error was 0.33 eV (29% of the mean size) in rev-vdW-DF2, 0.49 (43%) in r²SCAN+rVV10, 0.33 (29%) in optB88-vdW and 0.29 (25%) in RPBE. In rev-vdW-DF2, all of them were too strong. RPBE's error is mostly that of NH₃ and two alkanes, which it binds too weakly or not at all. In rev-vdW-DF2, 7 differences between them of over 0.2 eV (0.61 on average) were 25% off, and 100% had the right sign. So rev-vdW-DF2 missed our pass mark (0.2 eV and 25%, with differences under 50% off and 85% right in sign). Trends between faces are barely tested. No measured case had a halogen, a precursor or a large ligand, or was on Mo or a compound.", "In all 26 whole reactions that were checked against tabulated enthalpies (of metal halides, carbonyls and RuO₄), all four methods put the way from the gaseous precursor to the film too far uphill, by a mean 1.6 to 1.9 eV a molecule (47% to 57% of the mean size). Their spread doesn't show this error, and how it's shared among the steps is unknown.", "That check is of clean faces. Among spectators only two values were checked, water's binding among O on Ru and CO's barrier to burning among O on Rh (with 0.44 of a layer, against the measured 0.5), and the mean absolute error was 0.18 eV (20% of the mean size) in rev-vdW-DF2, 0.33 (37%) in r²SCAN+rVV10, 0.18 (21%) in optB88-vdW and 0.27 (30%) in RPBE. These are too few for a pass.", "A lower arrangement may exist. A fragment that is no step's reactant has seldom had such a start.", "Of 161 random states and tops on covered faces, a search twice as long from another seed found one lower by over 0.1 eV for 29 (18%), by 1.12 eV at most, and only a higher one for 25. It found one for 1 of the 2 that had none.", "In 14 random cases with no spin in the narrower cells, VASP's r²SCAN+rVV10 gave the saddles' heights over their two ends within 0.008 eV of this program's on average (1.0% of their mean size), and 0.04 eV at worst."], "search": "The learned potential PET-MAD relaxed 124 starts, and then 96 changes to the lowest. Some were set aside, as it bonded to a spectator (72 starts); one of the slab's atoms left its site (23 starts); a spectator rose out of contact with the slab (1 start). Another learned potential relaxed the lowest again. DFT relaxed 5 of the proposed structures.", "reaction": "W(solid) + H2O(g) → WO* + H2(g)", "its_energy_eV": {"covered": {"rev-vdW-DF2": 1.79, "r²SCAN+rVV10": 1.48, "optB88-vdW": 1.62, "RPBE": 2.16, "range": "0.68 eV, 39% of their mean size (0.31 eV without RPBE)", "signs": "agree"}, "clean": {"rev-vdW-DF2": -0.41, "r²SCAN+rVV10": -0.37, "optB88-vdW": -0.51, "RPBE": -0.45}}, "rise_from_the_clean_face_eV": {"rev-vdW-DF2": 2.2, "r²SCAN+rVV10": 1.85, "optB88-vdW": 2.13, "RPBE": 2.61, "range": "0.76 eV, 35% of their mean size (0.35 eV without RPBE)", "signs": "agree"}, "in_rev-vdW-DF2": {"bonded": "W to 4 Si and 1 W; O to 1 Si", "bonded_on_the_clean_face": "W to 5 Si and 2 W", "bonds_to_the_slab_Å": {"W1–Si(s)": [2.4, 2.51, 2.57, 2.58], "W1–W(s)": [2.47], "O2–Si(s)": [1.68]}, "own_bonds_Å": {"W1–O2": 1.91}, "bader_charge_e": -0.72, "bader_charges_e": {"W1": 0.59, "O2": -1.31}, "work_function_eV": {"the_layer_alone": 5.66, "with_it": 5.78}, "to_the_nearest_spectators_Å": ["O2–O(l) 2.65", "O2–O(l) 2.83", "W1–O(l) 3.15"], "structure_Å": "W1 0.00 0.00 -0.10; O2 0.44 1.03 1.44; Si(s) -0.74 1.04 -2.34; W(s) 1.81 0.11 -1.77; Si(s) 1.55 1.94 0.57; Si(s) -2.07 -0.84 -1.23; Si(s) 1.38 -1.96 -0.07; O(l) 1.06 3.48 0.64; O(l) 3.11 1.88 1.06; O(l) -3.15 0.08 -0.29"}, "notes_on_the_results": {"doubts": ["WO*, with the layer, moves an atom of the slab by about 1.97 Å, so it doesn't simply lie on the face as that was cut."]}, "run_times": ["a search for a fragment's layers with the learned potential PET-MAD (113 atoms): 4,256 s on 16 vCPUs (AMD EPYC).", "anneals by molecular dynamics, and relaxations with a learned potential, and not DFT (99 atoms): 131 s on one shared H100.", "relaxations with a learned potential, and not DFT, 2 runs (99 to 101 atoms): 2 s each on one shared H100.", "rev-vdW-DF2 relaxation of a slab in our DFT code, 8 runs (99 to 101 atoms): 96 to 216 s each on 16 vCPUs (AMD EPYC, Intel Xeon).", "rev-vdW-DF2 single point on a slab in our DFT code, with a search for lower electronic states, 4 runs (99 to 101 atoms): 31 to 491 s each on 16 vCPUs (AMD EPYC, Intel Xeon).", "a search for a fragment's poses with the learned potential PET-MAD (86 atoms): 164 s on 16 vCPUs (AMD EPYC).", "a search for a fragment's poses among spectators with the learned potential PET-MAD (101 atoms): 1,507 s on 16 vCPUs (Intel Xeon).", "r²SCAN+rVV10 single point on a slab in our DFT code, with a search for lower electronic states, 2 runs (99 to 101 atoms): 159 to 160 s each on 16 vCPUs (AMD EPYC, Intel Xeon).", "optB88-vdW single point on a slab in our DFT code, with a search for lower electronic states, 2 runs (99 to 101 atoms): 53 to 57 s each on 16 vCPUs (AMD EPYC).", "RPBE single point on a slab in our DFT code, with a search for lower electronic states, 2 runs (99 to 101 atoms): 61 to 69 s each on 16 vCPUs (AMD EPYC, Intel Xeon).", "rev-vdW-DF2 force constants of an adsorbate by finite differences in our DFT code (101 atoms): 333 s on 16 vCPUs (Intel Xeon)."]}